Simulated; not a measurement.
{"property": "binding of a point defect to a dislocation", "host": "GaN", "host_structure": "wurtzite", "dislocation": "threading edge (a-type) dislocation", "burgers_vector": "1/3⟨11-20⟩, 3.18 Å long", "line": "[0001]", "glide_plane": "{1-100}", "form": "5/7 ring (rings as seen along the line)", "defect": "interstitial Cu", "series": ["Interstitials at the threading edge (a-type) dislocation (5/7 ring) in GaN, by defect", "Interstitial Cu at the dislocations of GaN, by dislocation"], "definition": "The defect's energy in the perfect crystal less that at its best place found at the core, each over the same cell without it, so that a positive value means attraction. The defect is defined by the atoms added and removed, and may take any shape. The main value has the Fermi level 51% of the way up each method's own gap, which is about as near to the middle as the clean cores stay neutral in HSE06, and on each side the charge that HSE06 makes stable there, among those found. The cores' own bands keep their filling.", "cell": "A periodic cell of 680 atoms, 10.4 Å long along the line, has two straight dislocations of opposite sign. Each lies 17 Å from the nearest other, and the cell was strained to cancel its mean stress, except along the line. One dislocation takes the defect.", "method": "Plane-wave PAW DFT in our DFT code, at 0 K, with no vibrations or spin–orbit coupling. Every run has a cutoff of 330 eV (the middle of its fade, and below the program's default for many elements) and Gaussian smearing of 0.01 eV. r²SCAN relaxed the structures, at its own lattice. The values in HSE06 and a dielectric-dependent r²SCAN hybrid (18.4% exact exchange, which is 1/ε∞ in r²SCAN) are single points on those. Each supercell's energy follows our DFT code's search for lower electronic states, magnetic ones included. The reference is a perfect supercell of 672 atoms with the same length along the line. Forces are under 0.02 eV/Å, at the k-point (¼, ¼, ¼). Charged cells have Kumagai and Oba's correction, with r²SCAN's static permittivity (a mean of 9.9), and the two cells are aligned by the potential at the atoms farthest from the cores. A charge counts only where our own test finds its carriers bound to the defect, and not spread through the cell or along a core. A carrier that only a hybrid's own relaxation would trap is missed.", "search": "At the core the learned potential PET-MAD made 96 relaxations, from unlike hollows and other places and from random leaps. At each charge of the main search another learned potential relaxed 76 starts. In 136 more in all, the interstitial had changed places with a near atom. DFT relaxed 10 structures: the lowest of those, and at other charges its own lowest and some with a bond opened. The perfect crystal was searched likewise, with 6 in DFT.", "known_errors": "This kind of calculation missed its small check against measurements. In Si, r²SCAN binds neutral O 44% and neutral B 90% more strongly than measured, and neutral Au 53% more weakly, though measurements average over sites. A weaker check of sites, mostly against images of nitride alloys, passed with 9 of 10: in eight cases in GaN, AlN and diamond (four from one experiment) r²SCAN puts the solute on the observed side of the core, as its size alone would, and in GaN it picks the dislocation that gathers more Al, but not the one that gathers more Mg. Binding energies in other hosts, and the charge levels, are unchecked. In 15 repeats, a cell with 1.8 times the atoms changed r²SCAN's binding by 0.025 eV (3%) on average, and by up to 0.08 eV (20%) for a charged dopant in GaAs. In 5, a longer line changed it by 0.016 eV (1%) on average. In 29 random cases, two searches from different seeds, one twice as wide and neither with exchanges of atoms, gave main values within 0.05 eV in 25. For a vacancy and an interstitial in SiC they differed by 0.6 and 0.7 eV (19 and 66%). In 6 cases the energy at some charge differed by over 0.1 eV, so the other charges and the levels are less sure. On 67 bindings in 14 semiconductors, r²SCAN in VASP differed by 0.024 eV (2%) on average, and at most by 0.18 eV (43%), for Cu in InP. That leaves out five in which VASP ended in another spin state, and those in which it gave no value. In 58 tests of r²SCAN, PBEsol and RPBE on small cells, these settings gave forces within 0.5% of those at 600 eV with the default cores.", "charge": {"at_the_core": 1, "in_the_perfect_crystal": 1}, "binding_energy_eV": {"r²SCAN": 3.51, "HSE06": 3.37, "dielectric-dependent r²SCAN hybrid": 3.55}, "agreement": "All find attraction. They span 0.18 eV, or 5% of their mean size.", "by_charge": {"+3": {"r²SCAN at the core": "changes the other dislocation's bonds, probably by passing carriers to it", "r²SCAN in the perfect crystal": "leaves holes in a band"}, "+2": {"r²SCAN at the core": "changes the other dislocation's bonds, probably by passing carriers to it", "r²SCAN in the perfect crystal": "not calculated"}, "+1": {"r²SCAN at the core": "2 N + 2 Ga at 1.94–2.35 Å, 0.0 μB", "r²SCAN in the perfect crystal": "3 N + 6 Ga at 1.99–2.41 Å, 0.0 μB", "binding_eV": {"r²SCAN": 3.51, "HSE06": 3.37}}, "0": {"r²SCAN at the core": "2 N + 2 Ga at 1.94–2.35 Å, 1.0 μB", "r²SCAN in the perfect crystal": "leaves electrons in a band"}, "−1": {"r²SCAN at the core": "2 N + 2 Ga at 1.95–2.37 Å, 0.0 μB", "r²SCAN in the perfect crystal": "leaves electrons in a band"}, "−3": {"r²SCAN at the core": "leaves electrons in a band", "r²SCAN in the perfect crystal": "not calculated"}}, "charge_levels": {"about": "Transitions between the charges that count, in eV above the perfect crystal's valence edge, so with no shallow, hydrogen-like ones. HSE06 has only the charges that r²SCAN makes stable, or nearly so, in or near its gap, at the core or in the crystal. The core's are given only within the window in which the clean core stays neutral, as judged by the clean array's bands and by opening a bond to trap two carriers, with like trials of one.", "r²SCAN": {"crystal's_gap": 2.37, "in_the_perfect_crystal": "none found", "window": [1.14, 1.99], "at_the_core": {"0/−1": 1.62}, "binding_eV_with_the_Fermi_level_at_the_window's_ends": [3.6, 4.82]}, "HSE06": {"crystal's_gap": 3.21, "in_the_perfect_crystal": "none found", "window": [1.6, 2.8], "at_the_core": {"+1/0": 1.65, "0/−1": 2.14}, "binding_eV_with_the_Fermi_level_at_the_window's_ends": [3.37, 5.17]}}, "by_place": {"about": "r²SCAN's binding at each unlike place that it relaxed, with the charge +1 there and in the perfect crystal.", "columns": ["x from the core's middle (Å)", "y", "the clean site's volume (% over the crystal's)", "nearest atoms", "binding (eV)"], "rows": [[0.1, 0.5, 4.8, "2 N + 2 Ga at 1.94–2.35 Å", 3.51], [0.1, 0.3, 4.8, "2 N at 1.80 Å", 3.19], [0.0, 2.0, 10.7, "1 N at 1.86 Å", 2.88]]}, "structures_in_r²SCAN": {"about": "Of the main states. Atoms are given in Å from the guest, with z along the line, and at the core y normal to {1-100}. The crystal's nearest neighbours are 1.95 Å apart. An interstitial's clean site is the six nearest atoms of the clean cell. A Löwdin charge depends on its basis, and suits only a comparison of the two places.", "clean_core": {"period_ang": 5.18, "in_5.18_ang_of_line": {"rings_of_3_4_5_or_7_atoms": {"4": 1, "5": 2, "7": 2}, "atoms_without_their_four_usual_neighbours": {"Ga bonded to 1 Ga and 3 N": 2, "N bonded to 3 Ga and 1 N": 2}}, "shortest_and_longest_bonds_ang": {"Ga–N": [1.87, 2.1], "Ga–Ga": [2.23, 2.23], "N–N": [1.57, 1.57]}, "least_and_greatest_bond_angle_deg": [81, 135]}, "at_the_core": {"ang_from_the_core's_middle": 0.5, "side": "away from the extra half-plane (stretched)", "clean_site's_Voronoi_volume_percent_over_the_crystal's": 4.8, "electron's_potential_energy_at_the_clean_site_over_the_far_atoms'_eV": -0.21, "nearest_atoms": "2 N + 2 Ga at 1.94–2.35 Å", "host_atoms_that_moved_over_0.3_bonds": 2, "Lowdin_charge_e": 0.93, "moment_added_to_the_cell_muB": 0.0, "charge_correction_eV": 0.05, "atoms": ["Cu 0.00 0.00 0.00", "N 1.40 -0.60 -1.19", "N -1.39 -0.63 -1.20", "Ga 1.19 -0.49 1.96", "Ga -1.19 -0.51 1.96", "Ga -2.52 0.71 -0.50", "Ga 2.53 0.74 -0.50", "Ga 1.46 -2.37 -0.50", "Ga -1.46 -2.39 -0.50", "N -2.55 0.73 1.45", "N 2.54 0.75 1.46", "N 1.47 -2.33 1.42", "N -1.46 -2.35 1.42", "Ga 0.01 3.23 -0.49", "N -1.89 2.49 -1.12", "N 1.91 2.52 -1.12", "Ga 1.41 -0.65 -3.00", "Ga -1.41 -0.67 -3.01"]}, "in_the_perfect_crystal": {"nearest_atoms": "3 N + 6 Ga at 1.99–2.41 Å", "host_atoms_that_moved_over_0.3_bonds": 0, "Lowdin_charge_e": 0.98, "moment_added_to_the_cell_muB": 0.0, "charge_correction_eV": 0.05, "atoms": ["Cu 0.00 0.00 0.00", "N 0.00 -1.90 0.60", "N 1.64 0.95 0.60", "N -1.64 0.95 0.60", "Ga 1.70 -0.98 1.31", "Ga -1.70 -0.98 1.31", "Ga 0.00 1.97 1.31", "Ga 0.00 -1.92 -1.45", "Ga 1.66 0.96 -1.45", "Ga -1.66 0.96 -1.45", "N 1.60 -0.92 -2.02", "N -1.60 -0.92 -2.02", "N 0.00 1.85 -2.02"]}}, "run_times": ["r²SCAN relaxation of the host alone in the dipole's cell, with a search for lower electronic states, in our DFT code (680 atoms): 716 s on 32 vCPUs (AMD EPYC).", "a search of a defect's sites and shapes, with the learned potential PET-MAD, 2 runs (672 to 680 atoms): 449 to 752 s each on 16 vCPUs (AMD EPYC).", "r²SCAN relaxation of the defect in the dipole's cell, with a search for lower electronic states, in our DFT code, 8 runs (681 atoms): 1,594 to 5,132 s each on 32 vCPUs (AMD EPYC, Intel Xeon).", "relaxations with a learned potential, and not DFT, 14 runs (673 to 681 atoms): 9 to 35 s each on one shared H100.", "r²SCAN relaxation of the defect in the dipole's cell, with a search for lower electronic states, in our DFT code, 2 runs (681 atoms): 203 to 822 s each on one H100.", "r²SCAN relaxation of the host after the guest has left, in the dipole's cell, with a search for lower electronic states, in our DFT code, 3 runs (680 atoms): 55 to 70 s each on one H100.", "HSE06 single point of the defect in the dipole's cell, with a search for lower electronic states, in our DFT code, 3 runs (681 atoms): 99 to 102 s each on one H100.", "HSE06 single point of the host alone in the dipole's cell, with a search for lower electronic states, in our DFT code (680 atoms): 82 s on one H200.", "r²SCAN relaxation of carriers that the clean core traps, in the dipole's cell, with a search for lower electronic states, in our DFT code, 8 runs (680 atoms): 849 to 7,930 s each on 32 vCPUs (AMD EPYC, Intel Xeon).", "HSE06 single point of carriers that the clean core traps, in the dipole's cell, with a search for lower electronic states, in our DFT code (680 atoms): 81 s on one H200.", "HSE06 single point of carriers that the clean core traps, in the dipole's cell, with a search for lower electronic states, in our DFT code, which lacked memory, which ended unfinished, 2 runs: 1,115 to 1,373 s each on 60 vCPUs (Intel Xeon).", "HSE06 single point of carriers that the clean core traps, in the dipole's cell, with a search for lower electronic states, in our DFT code (680 atoms): 106 s on one H100.", "HSE06 single point of carriers that the clean core traps, in the dipole's cell, with a search for lower electronic states, in our DFT code (680 atoms): 3,462 s on 32 vCPUs (Intel Xeon).", "dielectric-dependent r²SCAN hybrid single point of the defect in the dipole's cell, with a search for lower electronic states, in our DFT code (681 atoms): 126 s on one H100.", "dielectric-dependent r²SCAN hybrid single point of the host alone in the dipole's cell, with a search for lower electronic states, in our DFT code (680 atoms): 101 s on one H200.", "r²SCAN relaxation of the host alone in the perfect supercell, with a search for lower electronic states, in our DFT code (672 atoms): 531 s on 32 vCPUs (AMD EPYC).", "r²SCAN relaxation of the defect in the perfect supercell, with a search for lower electronic states, in our DFT code, 6 runs (673 atoms): 1,028 to 2,103 s each on 32 vCPUs (AMD EPYC, Intel Xeon).", "HSE06 single point of the defect in the perfect supercell, with a search for lower electronic states, in our DFT code (673 atoms): 80 s on one H200.", "HSE06 single point of the host alone in the perfect supercell, with a search for lower electronic states, in our DFT code (672 atoms): 81 s on one H100.", "dielectric-dependent r²SCAN hybrid single point of the defect in the perfect supercell, with a search for lower electronic states, in our DFT code (673 atoms): 114 s on one H200.", "dielectric-dependent r²SCAN hybrid single point of the host alone in the perfect supercell, with a search for lower electronic states, in our DFT code (672 atoms): 99 s on one H200."]}